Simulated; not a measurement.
{"formula": "BaCaAu", "space_group": "Pbca", "property": "relaxed structure and formation energy", "method": {"name": "r²SCAN", "program": "our DFT code", "known_error": "On alloys and other crystals with few anions or none in our tests, it missed measured formation enthalpies by 0.05 eV per atom and volumes by 1.5% on average. Its competing phases and elements may have used any of our builds. Put on one zero, their energies agreed within 0.13 meV per atom in nine of ten, but about one magnetic run in fifty ended in another state."}, "notes": ["A learned potential took the relaxation's first steps, and DFT finished it. No distortion of lower symmetry was looked for, except any that an order of spins or orbitals brings, so the crystal may be unstable against one.", "The values with spin–orbit coupling rest on a further run, with no atom moved. All the others leave it out. In our tests on six compounds, our DFT code and VASP differed by 0.01 eV per atom on average in the coupling's effect on the formation energy.", "The hull is built from a list of measured and predicted phases of these elements, in the same method. Most of those were relaxed by a learned potential and then loosely by DFT, which in a few left the potential's cell as it was.", "In our tests the cohesive energies of 22 transition metals missed by 0.4 eV per atom on average, and a compound carries its elements' errors in proportion.", "The states at the Fermi level are averaged over about 0.1 eV.", "The formation energy is relative to bcc Ba, fcc Ca and fcc Au.", "Our list of phases has no other structure of this formula, so none was compared."], "values": {"formation_energy_eV_per_atom": -0.598, "energy_above_hull_meV_per_atom": 11, "cohesive_energy_eV_per_atom": 3.11, "band_gap_eV": 0.0, "states_at_fermi_level_per_eV_per_atom": 0.8, "unenhanced_sommerfeld_coefficient_mJ_per_K2_per_mol_of_atoms": 1.9, "density_g_per_cm3": 5.73, "volume_Å3_per_atom": 36.2, "magnetic_order": "none", "formation_energy_with_spin_orbit_eV_per_atom": -0.609, "band_gap_with_spin_orbit_eV": 0.0, "states_at_fermi_level_with_spin_orbit_per_eV_per_atom": 0.79, "dimensions_of_bonding": 3, "is_polar": false, "nearest_neighbours_Å": {"Ca–Au": 3.06, "Ba–Au": 3.38}, "neighbours": {"Ba": "3 Au (1 at 3.38, 1 at 3.40 and 1 at 3.45 Å), 5 Ca at 3.82 to 4.31 Å and 6 Ba (2 at 4.29, 2 at 4.35 and 2 at 4.46 Å) [1 more Au at 4.28 Å]", "Ca": "4 Au (1 at 3.06, 2 at 3.08 and 1 at 3.09 Å), 3 Ca (2 at 3.75 and 1 at 3.81 Å) and 5 Ba at 3.82 to 4.31 Å", "Au": "4 Ca (1 at 3.06, 2 at 3.08 and 1 at 3.09 Å) and 3 Ba (1 at 3.38, 1 at 3.40 and 1 at 3.45 Å)"}, "lowest_mixture_of_other_formulas": [{"formula": "Ca3Au2", "space_group": "R-3", "share_of_atoms": 0.556, "formation_energy_eV_per_atom": -0.747, "structure_is_by_analogy": true}, {"formula": "Ba3Au", "space_group": "P6_322", "share_of_atoms": 0.444, "formation_energy_eV_per_atom": -0.436, "structure_is_from": "our own calculations"}], "energy_above_that_mixture_meV_per_atom": 11}, "structure": {"cell": {"a": 7.481, "b": 14.56, "c": 7.975}, "sites": [["Ba", "8c", 0.1768, 0.1956, 0.0977], ["Ca", "8c", 0.0014, 0.5325, 0.7687], ["Au", "8c", 0.2292, 0.588, 0.4635]], "relaxed_in": "r²SCAN", "before_relaxation": {"source": "a guess, made by putting other elements into another crystal's structure, and relaxing or resizing it with learned potentials", "space_group": "Pbca", "cell": {"a": 7.487, "b": 14.183, "c": 8.06}, "sites": [["Ba", "8c", 0.2095, 0.1909, 0.0962], ["Ca", "8c", 0.0009, 0.5353, 0.7655], ["Au", "8c", 0.2307, 0.5877, 0.4634]]}}, "notes_on_the_results": {"notes": ["No lower state came from starting with parallel or opposed spins."]}, "run_times": {"relaxation_and_ground_state": ["The learned potential PET-MAD, first guess at the structure, which DFT may not use (24 atoms): 10 s on 4 vCPUs (Intel Xeon).", "Our DFT code, r²SCAN single point, 12 runs: from 9 s (24 atoms, 48 k-points, light settings) to 3.2 min (48 atoms, 32 k-points, spin-polarised, light settings) on 16 vCPUs, summing to 12 min.", "Our DFT code, r²SCAN relaxation, 2 runs (24 atoms): 18 s (120 k-points, 2 steps) and 31 s (48 k-points, 7 steps) on 16 vCPUs (AMD EPYC).", "Our DFT code, r²SCAN single point with band energies (24 atoms, 72 k-points, bands at 86 k-points): 47 s on 16 vCPUs (AMD EPYC).", "Our DFT code, r²SCAN single point with density of states (24 atoms, 24 k-points, 192-point k-mesh for the density of states): 25 s on 16 vCPUs (AMD EPYC).", "Our DFT code, r²SCAN+SOC single point with density of states (24 atoms, 24 k-points, 192-point k-mesh for the density of states): 1.7 min on 16 vCPUs (Intel Xeon).", "Together these used 4.3 vCPU-hours."]}}